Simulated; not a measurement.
{"formula": "SmPd2Ga2", "space_group": "I4/mmm", "property": "optical response and colour of a metal", "method": {"name": "r²SCAN", "program": "our DFT code", "known_error": "In our tests on 21 metals, its reflectance near 633 nm missed the measured one by 4 percentage points in the median, but by 19 to 28 in copper, TiN and AuAl₂, and in an earlier test by 38 in VN."}, "notes": ["The spectrum is that of independent particles, without local fields or spin–orbit coupling. The free electrons' damping isn't calculated, but taken as 0.1 eV. The transitions between bands are smeared by 0.1 eV, and their lifetimes, which would smooth peaks and dips, are left out.", "A reflectance is a flat surface's at normal incidence, and the colour is that of its mirror reflection in daylight. They and ε are means over polarisations. The film is free-standing and has that mean ε, and the sunlight is AM1.5G. The sphere is far smaller than the wavelength, and a value for a range is a mean over photon energy.", "The 4f electrons of Sm are held in the core, so every transition from or to them is missing.", "The lowest plasmon is taken as the first energy at which ε₁ rises through zero with an ε₂ under 2, or under 5 if that zero is sharp. The strongest peak of energy loss can lie far higher. Over 8 eV ε₁ often grazes zero, so the plasmon can be many eV wide, and another zero could have counted. Its energy hasn't been tested against measurement.", "The remaining notes are on the crystal's structure and ground state.", "A real form can lie above another if it is made at high pressure or temperature. DFT can also misrank two forms, as r²SCAN puts rutile above anatase, and hcp Co above bcc.", "Sm is calculated as trivalent, with its 4f electrons held in the core, so their moment and levels are left out. Its PAW file is pslibrary's, regenerated with an added f projector that was set by agreement with VASP."], "caution": "The crystal's structure or ground state is in some doubt; see the notes after the results.", "structure": {"cell": {"a": 4.219, "c": 10.456}, "sites": [["Sm", "2a", 0, 0, 0], ["Pd", "4d", 0, 0.5, 0.25], ["Ga", "4e", 0, 0, 0.3792]], "relaxed_in": "r²SCAN", "starting_structure": "a measured one from the Crystallography Open Database"}, "values": {"unscreened_plasma_energy_of_free_electrons_eV": 5.47, "least_unscreened_plasma_energy_over_polarisations_eV": 5.38, "polarisation_of_plasmon_and_onset": "none, as they are those of the mean ε", "lowest_plasmon_eV": 13.69, "interband_onset_eV": null, "reflectance_percent": {"450 nm": 33, "550 nm": 58, "633 nm": 67, "650 nm": 69}, "permittivity_at_633_nm": {"ε1": -7.9, "ε2": 7.3}, "interband_ε2": {"0.5 eV": 88, "0.75 eV": 52, "1 eV": 30, "1.25 eV": 18, "1.5 eV": 12, "2 eV": 7.0, "3 eV": 6.9, "5 eV": 8.0}, "plasmonic_quality_−ε1/ε2_at_633_nm": 1.1, "colour_CIELAB": {"L*": 81, "a*": -2, "b*": 24, "C*": 24}, "sunlight_absorbed_by_an_opaque_piece_percent": 32, "daylight_through_a_10_nm_film_percent": 48, "width_of_hyperbolic_range_eV": 0.0, "absorption_of_a_small_sphere_in_water_um2_per_um3": {"400 to 700 nm": 32, "700 to 1350 nm": 4.1}, "mean_interband_ε2_from_800_to_2500_nm": 36}, "ground_state": {"method": "r²SCAN", "program": "our DFT code", "energy_above_hull_meV_per_atom": 26, "magnetic_order_without_4f_moments": "none"}, "notes_on_the_results": {"notes": ["The free electrons' plasma energy is 5.47 eV (5.4 across c and 5.6 along c). The mean ε₁ first rises through zero at 2.77 eV, but with an ε₂ of 6.3 that is too damped to count as a plasmon. The lowest zero that is sharp, or has little loss, is the plasmon at 13.69 eV. By axis, the lowest plasmons are: none under 8 eV (a zero at 3.33 eV is too damped) across c and 2.73 eV along c.", "Up to 8 eV, the mean ε₂ of the transitions between bands has local peaks of 9.1 at 4.8 eV and 7.5 at 5.7 eV. It is already over 1 at 0.3 eV, the lowest energy that is looked at, so no onset is given. A clear window, in which it stays under 1 just above the plasmon, is looked for only where the plasmon lies under 5 eV.", "At 633 nm, by axis, ε is −6.4 + 8.7i across c and −11 + 4.7i along c. Depending on the polarisation, it reflects 60% across c and 81% along c, a contrast of 21 points.", "Between 0.5 and 5 eV, a small sphere of it in water absorbs with its most prominent peak at 2.51 eV, where its cross-section for each volume is 59 μm² per μm³ and ε is −3.1 + 2.4i for the polarisation that absorbs most. The sphere's plasmon needs ε₁ near −3.5 and a small ε₂.", "From 2.74 eV to 3.32 eV, ε₁ is negative for one polarisation and positive for another, and that is the widest of several such stretches. But to count as hyperbolic it has to be larger in size than ε₂ in both, and no such range is 0.05 eV wide. Within that stretch it comes nearest at 3.08 eV, where ε is −1.1 + 8.0i across c and 2.7 + 4.2i along c.", "The remaining notes are on the crystal's structure and ground state.", "Another structure of this formula, one built by analogy with a form of CePd₂Ga₂, in space group P4/nmm, lies 21 meV per atom below the crystal."]}, "run_times": {"this_property": ["Our DFT code, r²SCAN single point with independent-particle optics (5 atoms, 600 k-points, 43 empty bands): 5.8 min on 4 vCPUs (AMD EPYC)."]}}